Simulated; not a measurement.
{"formula": "K2CuBr4", "space_group": "P4/mmm", "property": "orbital make-up of the electronic states", "method": {"name": "r²SCAN+U+rVV10 (U = 3 eV on Cu), with Löwdin's projections of the states", "program": "our DFT code", "known_error": "In our tests on eleven compounds of Cr to Ni, VASP's U, which acts on other orbitals than our DFT code's, gave the d states 1 to 9 points more of the valence edge, in one made the lowest empty state another band's, and moved the d states' centre up by up to 0.4 eV and the anion's p down by up to 0.6 in the five where those were compared, while another choice of orbitals often changes a share by 10 to 60% of itself."}, "notes": ["Our DFT code projects the states on free atoms' orbitals, made orthogonal by Löwdin's method, and our own script averages over energy, so counts and shares are approximate.", "A shell's centre is the mean energy of the middle 80% of its filled states, over all its element's atoms, and its marks are the means around their 10% and 90% points. Its count includes its share of the bonds, so a formally empty shell has one too.", "Energies are from the valence-band top, and states are counted down to −12 eV, or −17 for K 3p and Br 4p. A shell may have gaps between its marks, so its centre is a mean and needn't be a level. Weight in a distant band can pull a mark far out, and the centre too.", "The U lowers the filled states of the shell that it acts on and raises the empty ones, so these figures depend on its size.", "The shares of the highest filled and the lowest empty state are means over any states that are degenerate with them. Those within 0.3 eV can differ, since a flatter band nearby can outweigh that state.", "The rest of the states lies in shells that aren't named, such as most elements' outer s, or in no orbital, as between the atoms. Most metals' empty p shells aren't projected on, so their neighbours' counts and shares take in part of that weight.", "These states are calculated without spin–orbit coupling, which would split Br 4p.", "The remaining notes are on the crystal's structure and ground state.", "A non-collinear magnetic order, of which none was calculated, may be lower.", "In our tests on five chlorides and bromides, the gap in r²SCAN with a U was up to 1.5 eV too narrow.", "r²SCAN+U+rVV10 can choose the wrong magnetic order, or give one to a crystal that really has none."], "caution": "The crystal's structure or ground state is in some doubt; see the notes after the results.", "values": {"filled_shells": {"K 3p": {"electrons_per_atom": 6.0, "centre_eV": -12.34, "lower_mark_eV": -12.4, "upper_mark_eV": -12.3}, "Cu 3d": {"electrons_per_atom": 9.5, "centre_eV": -3.47, "lower_mark_eV": -4.5, "upper_mark_eV": -2.1}, "Br 4p": {"electrons_per_atom": 5.6, "centre_eV": -1.72, "lower_mark_eV": -3.4, "upper_mark_eV": -0.7}}, "shares_within_0.3_eV_of_the_valence_band_top_percent": {"Br 4p": 85, "Cu 3d": 13, "the rest": 1}, "shares_within_0.3_eV_of_the_conduction_band_bottom_percent": {"Br 4p": 58, "Cu 3d": 40, "the rest": 2}, "shares_of_the_highest_filled_state_percent": {"Br 4p": 88, "Cu 3d": 11, "the rest": 1}, "shares_of_the_lowest_empty_state_percent": {"Br 4p": 57, "Cu 3d": 41, "the rest": 2}}, "structure": {"cell": {"a": 7.398, "c": 4.189}, "sites": [["K", "2e", 0, 0.5, 0.5], ["Cu", "1a", 0, 0, 0], ["Br", "4j", 0.2319, 0.2319, 0]], "relaxed_in": "r²SCAN+U+rVV10 (U = 3 eV on Cu)", "starting_structure": "a calculated one, made by putting other elements into a structure from the Materials Project or the Crystallography Open Database and relaxing it with the learned potential PET-OMat"}, "ground_state": {"method": "r²SCAN+U+rVV10", "program": "our DFT code", "energy_above_hull_meV_per_atom": 21, "magnetic_order": "antiferromagnetic"}, "notes_on_the_results": {"notes": ["The highest energy at which K 3p holds most of the states is −12.20 eV, and the next band begins 7.20 eV above that.", "The remaining notes are on the crystal's structure and ground state.", "Learned potentials relaxed some other structures of this formula and put them higher, and DFT didn't calculate them, so one may still be lower.", "The electrons with a U may settle in several states, and this is the lowest that a search found in this cell."]}, "run_times": {"this_property": ["Our DFT code, r²SCAN+U+rVV10 single point with density of states (14 atoms, 4×4×4 k-mesh, 9×9×9 k-mesh for the density of states, spin-polarised): 32 s on 16 vCPUs (AMD EPYC)."]}}